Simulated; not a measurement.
{"series": "Core levels after a step on amorphous SiO₂ with 4.1 OH per nm²: MCl₃ binds at O–H and loses Cl as HCl", "what_changes": "the central atom M", "about": "These values are gathered from the members' own records, and the series may have further members that aren't given here. A pair of members is compared in the methods that have both. The methods disagree on it if two put it in opposite orders, each by more than any stated margin, and it's otherwise too close to tell if one is within that margin. Signs are counted likewise. A percentage is null where the mean size is within the margin. Agreement between methods doesn't show that they're right.", "quantities": [{"quantity": "Cl 2p3/2 binding energy from the clean face's vacuum level, in eV", "methods_and_checks": ["Plane-wave PAW DFT in VASP 6.6.1, as the difference of total energies with and without a core hole, corrected on a surface for the hole's periodic images. Each functional takes the same structure, which r²SCAN+rVV10 in our DFT code relaxed, mostly from a learned potential's proposal. Each element's binding energies are tied to one measured line, so the functionals' agreement on their size shows little, and it's their changes between members that test them. The runs have a frozen core, and on our test molecules r²SCAN's 2p shifts of Al, Si, P and S were on average 6 to 7% larger than all-electron PySCF's, by up to 0.6 eV, and some metals' were off by as large a share or more. A small shift whose initial- and final-state parts nearly cancel can be off by a larger one. A member with unlike atoms of an element gives the sort that its note names. Unless the quantity names an element, that atom can be of another element from one member to the next, as the one that binds comes first. Outside metals each face has its own zero, its vacuum level, so a change of binding energy between faces includes that of their potentials, and spectra wouldn't show it as it stands. Members can differ in their site and coverage, and their own records have the known errors."], "members": [{"member": "Al (monomer)", "note": "2p3/2 of Cl in AlCl2, bonded to Al; the mean of 1 at 204.71 and 1 at 205.46 in r²SCAN; its sort is unchecked against measurements", "r²SCAN": 205.09, "HSE06": 205.08, "PBEsol": 205.09}, {"member": "B", "note": "2p3/2 of Cl in BCl2, bonded to B; its sort is unchecked against measurements", "r²SCAN": 206.13, "HSE06": 206.15, "PBEsol": 206.08}], "agreement": {"margin": 0.1, "all methods": {"on_each_member's_sign": {"agree": 2, "disagree": 0}, "on_each_pair's_order": {"agree": 1, "disagree": 0}}, "HSE06 against r²SCAN": {"on_each_member's_sign": {"agree": 2, "disagree": 0}, "on_each_pair's_order": {"agree": 1, "disagree": 0}, "mean_difference": 0.005, "mean_absolute_difference_as_percent_of_the_mean_size": 0.0, "mean_absolute_difference_in_changes_between_members_as_percent_of_their_mean_size": 2.9}, "PBEsol against r²SCAN": {"on_each_member's_sign": {"agree": 2, "disagree": 0}, "on_each_pair's_order": {"agree": 1, "disagree": 0}, "mean_difference": -0.025, "mean_absolute_difference_as_percent_of_the_mean_size": 0.0, "mean_absolute_difference_in_changes_between_members_as_percent_of_their_mean_size": 4.8}}}, {"quantity": "shift from the substrate's own line, of a surface atom that the species has changed, in eV", "methods_and_checks": ["Plane-wave PAW DFT in VASP 6.6.1, as the difference of total energies with and without a core hole, corrected on a surface for the hole's periodic images. Each functional takes the same structure, which r²SCAN+rVV10 in our DFT code relaxed, mostly from a learned potential's proposal. Each element's binding energies are tied to one measured line, so the functionals' agreement on their size shows little, and it's their changes between members that test them. The runs have a frozen core, and on our test molecules r²SCAN's 2p shifts of Al, Si, P and S were on average 6 to 7% larger than all-electron PySCF's, by up to 0.6 eV, and some metals' were off by as large a share or more. A small shift whose initial- and final-state parts nearly cancel can be off by a larger one. A member with unlike atoms of an element gives the sort that its note names. Unless the quantity names an element, that atom can be of another element from one member to the next, as the one that binds comes first. Outside metals each face has its own zero, its vacuum level, so a change of binding energy between faces includes that of their potentials, and spectra wouldn't show it as it stands. Members can differ in their site and coverage, and their own records have the known errors."], "members": [{"member": "Al (monomer)", "note": "1s of surface O bonded to Si, and to Al of the species; its sort is unchecked against measurements", "r²SCAN": -1.08, "HSE06": -1.07, "PBEsol": -1.02}, {"member": "B", "note": "1s of surface O bonded to Si, and to B of the species; its sort is unchecked against measurements", "r²SCAN": 0.69, "HSE06": 0.71, "PBEsol": 0.71}], "agreement": {"margin": 0.1, "all methods": {"on_each_member's_sign": {"agree": 2, "disagree": 0}, "on_each_pair's_order": {"agree": 1, "disagree": 0}}, "HSE06 against r²SCAN": {"on_each_member's_sign": {"agree": 2, "disagree": 0}, "on_each_pair's_order": {"agree": 1, "disagree": 0}, "mean_difference": 0.015, "mean_absolute_difference_as_percent_of_the_mean_size": 1.7, "mean_absolute_difference_in_changes_between_members_as_percent_of_their_mean_size": 0.6}, "PBEsol against r²SCAN": {"on_each_member's_sign": {"agree": 2, "disagree": 0}, "on_each_pair's_order": {"agree": 1, "disagree": 0}, "mean_difference": 0.04, "mean_absolute_difference_as_percent_of_the_mean_size": 4.5, "mean_absolute_difference_in_changes_between_members_as_percent_of_their_mean_size": 2.3}}}]}